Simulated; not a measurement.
{"formula": "In2I2Br", "space_group": "P1", "property": "electric field gradients and quadrupole couplings", "method": {"name": "r²SCAN+rVV10", "program": "dft", "known_error": "In our tests on 74 crystals, 83 quadrupole couplings of various elements lay typically 10% from the measured ones, and within 25% four times in five, though small ones can be far off."}, "notes": ["The gradients are for atoms at rest. Vzz is the tensor's principal value of largest size. A coupling is the size of eQVzz/h, for the isotope's tabulated quadrupole moment Q (Stone, IAEA, INDC(NDS)-0833, 2021). A site's number counts its element's sites in the structure's order.", "Spin–orbit coupling is left out, which can move the gradients at and beside In and I. In our tests it moved some heavy elements' by next to nothing, and Bi's in Bi₂Se₃ by over half.", "The remaining notes are on the crystal's structure and ground state.", "The gap of a halide in r²SCAN+rVV10 is typically 25 to 35% too narrow, by our tests."], "caution": "Some of these results are doubtful; see the notes after them.", "values": {"sites": {"In1": {"Vzz_1e21_V_per_m2": 8.05, "asymmetry": 0.52, "isotope": "115In", "quadrupole_coupling_size_MHz": 150, "highest_NQR_line_MHz": 24.5}, "In2": {"Vzz_1e21_V_per_m2": -2.0, "asymmetry": 0.76, "isotope": "115In", "quadrupole_coupling_size_MHz": 37.3, "highest_NQR_line_MHz": 5.93}, "In3": {"Vzz_1e21_V_per_m2": 3.13, "asymmetry": 0.93, "isotope": "115In", "quadrupole_coupling_size_MHz": 58.4, "highest_NQR_line_MHz": 9.02}, "In4": {"Vzz_1e21_V_per_m2": -3.77, "asymmetry": 0.15, "isotope": "115In", "quadrupole_coupling_size_MHz": 70.4, "highest_NQR_line_MHz": 11.7}, "I1": {"Vzz_1e21_V_per_m2": 5.26, "asymmetry": 0.81, "isotope": "127I", "quadrupole_coupling_size_MHz": 87.5, "highest_NQR_line_MHz": 23.9}, "I2": {"Vzz_1e21_V_per_m2": 61.8, "asymmetry": 0.09, "isotope": "127I", "quadrupole_coupling_size_MHz": 1029, "highest_NQR_line_MHz": 308}, "I3": {"Vzz_1e21_V_per_m2": -10.2, "asymmetry": 0.61, "isotope": "127I", "quadrupole_coupling_size_MHz": 169, "highest_NQR_line_MHz": 47.7}, "I4": {"Vzz_1e21_V_per_m2": 57.1, "asymmetry": 0.16, "isotope": "127I", "quadrupole_coupling_size_MHz": 950, "highest_NQR_line_MHz": 284}, "Br1": {"Vzz_1e21_V_per_m2": 37.2, "asymmetry": 0.13, "Vzz_axis": "towards a neighbouring In", "isotope": "79Br", "quadrupole_coupling_size_MHz": 277, "highest_NQR_line_MHz": 139}, "Br2": {"Vzz_1e21_V_per_m2": 28.8, "asymmetry": 0.05, "Vzz_axis": "towards a neighbouring In", "isotope": "79Br", "quadrupole_coupling_size_MHz": 215, "highest_NQR_line_MHz": 108}}}, "structure": {"cell": {"a": 4.828, "b": 8.932, "c": 9.632, "alpha": 94.69, "beta": 104.11, "gamma": 90.12}, "sites": [["In", "1a", 0, 0, 0], ["In", "1a", 0.0129, 0.9259, 0.5802], ["In", "1a", 0.6052, 0.4485, 0.7487], ["In", "1a", 0.8634, 0.5137, 0.2717], ["I", "1a", -0.0025, 0.3075, 0.5389], ["I", "1a", 0.2711, 0.2766, 0.0731], ["I", "1a", 0.4585, 0.6746, 0.4751], ["I", "1a", 0.7656, 0.9172, 0.2134], ["Br", "1a", 0.1557, 0.7553, 0.8867], ["Br", "1a", 0.6029, 0.0714, 0.7826]], "relaxed_in": "r²SCAN+rVV10", "starting_structure": "a calculated one from the Alexandria database"}, "ground_state": {"method": "r²SCAN+rVV10", "program": "dft", "energy_above_hull_meV_per_atom": 73, "magnetic_order": "none"}, "notes_on_the_results": {"notes": ["By Löwdin's projections, Br1's p orbital along the axis of Vzz holds 1.57 electrons, and the two across it 1.88 each on average; Br2's p orbital along the axis of Vzz holds 1.60 electrons, and the two across it 1.85 each on average. These counts move charge from anions to cations, so they compare only between sites with like neighbours, and to about 0.03 electron. In our tests such counts followed large changes of a gradient, but not always those of about 10%.", "Where the asymmetry is near 1, Vzz's sign and axis say little.", "The remaining notes are on the crystal's structure and ground state.", "The crystal's relaxation moved far from the starting structure.", "Started from a learned potential's guess instead, DFT relaxes the crystal into another form, with space group Cm and 37.43 Å³ per atom, which is 8 meV per atom lower, and which the energy above the hull doesn't count."]}, "run_times": {"this_property": ["r²SCAN+rVV10 single point with electric field gradients (10 atoms, 120 k-points): 36 s on 16 vCPUs (Intel Xeon).", "r²SCAN+rVV10 single point (10 atoms, 120 k-points): 33 s on 16 vCPUs (Intel Xeon).", "Together these used 18 vCPU-minutes."]}}